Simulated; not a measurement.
{"formula": "K3Li2Ba3Al4O2(BO3)6F", "space_group": "P-62c", "property": "band gap", "method": {"name": "HSE06, without phonons or spin–orbit coupling, but for the values that name the coupling", "program": "dft", "known_error": "In our tests on crystals other than halides to which it gave 4 to 6 eV, HSE06 missed 14 measured band gaps by 0.4 eV on average, nearly always too narrow, and 28 edges of absorption by as much, either way."}, "notes": ["Whether the gap is direct is left open, since the calculated cell is nearly 3 copies of a smaller one, whose bands it folds together."], "values": {"band_gap_eV": 5.88, "gap_type": null, "least_direct_gap_eV": null, "band_gap_with_spin_orbit_eV": 5.88}, "structure": {"cell": {"a": 8.756, "c": 16.467}, "sites": [["K", "6g", 0.2943, 0, 0], ["Li", "4e", 0, 0, 0.1109], ["Ba", "6h", 0.0115, 0.3155, 0.25], ["Al", "4f", "1/3", "2/3", 0.1036], ["Al", "4f", "1/3", "2/3", 0.6044], ["B", "12i", 0.0058, 0.6566, 0.641], ["O", "4f", "1/3", "2/3", 0.5002], ["O", "12i", 0.0646, 0.8302, 0.6441], ["O", "12i", 0.1169, 0.585, 0.6409], ["O", "12i", 0.1746, 0.7114, 0.1432], ["F", "2a", 0, 0, 0]], "relaxed_in": "r²SCAN", "starting_structure": "a calculated one from the Materials Project"}, "ground_state": {"method": "r²SCAN", "program": "dft", "energy_above_hull_meV_per_atom": 4, "band_gap_eV": 4.74, "magnetic_order": "none"}, "notes_on_the_results": {"notes": ["Spin–orbit coupling doesn't change the gap in r²SCAN on this structure, and so is taken not to change HSE06's."]}, "run_times": {"this_property": ["HSE06 single point with band energies (78 atoms, 2×2×2 k-mesh, bands at 2 k-points): 82 s on 32 vCPUs (Intel Xeon).", "r²SCAN+SOC single point with band energies (78 atoms, 18 k-points, with a search for the band edges over many further k-points): 10 min on 16 vCPUs (Intel Xeon).", "Together these used 3.5 vCPU-hours.", "Of these, the runs added for a study of the band edges with spin–orbit coupling (methods run: r²SCAN+SOC) used 2.8 vCPU-hours.", "A calculation may also rest on runs that weren't added for it."]}}